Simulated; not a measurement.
{"formula": "MoS2", "space_group": "P6_3/mmc", "property": "a dopant's or impurity's charge states, levels and formation energy", "of": {"defect": "Fe on Mo's site"}, "series": ["Guests on Mo's site in MoS2 (P6_3/mmc)", "Fe on Mo's site in different crystals"], "results": {"r²SCAN+rVV10": {"method": {"name": "r²SCAN+rVV10 supercell at one k-point, searched from several starting structures in PBEsol, corrected for its size, and set against HSE06's band edges, with the energies of the states that are stable or nearly so from a larger supercell of 114 atoms at four k-points", "program": "VASP 6.6.1 for the supercells and the alignment of the band edges, and our DFT code for the host's permittivities, gap in HSE06 and competing phases, with our own scripts for the search, the relaxations and the size correction", "known_error": "As it's run here, against 45 measured levels of 3d metals on a site (19 in Si or Ge), this method was 0.21 eV off on average, or 17% of the gap (101% at worst), and mostly too high, where guessing mid-gap is 24% off. Any that it didn't find in the gap (8) count as at its edge. That missed our pass mark, since it often mistook the change from one guest to another. As it's run here, 30 levels of 3d metals were 0.19 eV from measured ones on average, or 22% of their mean depth, and mostly too high. Any that it didn't find in the gap (1) count as at its edge. The tests of the method as it's run here weren't blind: the calculation, and our rules for which values count, were refined after results on those cases had been seen, though nothing was fitted to them. With earlier builds and no larger supercell, a blind test passed our mark on 28 levels of Ti to Cu, nearly all in tetrahedral semiconductors, whose depths were 0.18 eV from measured ones on average (21% of the mean depth), though both in gaps of over 3.5 eV were 0.8 eV too high. Formation energies were checked only for 8 interstitial 3d metals in Si, and were 0.43 eV (16%) from measured ones on average, and mostly too low.", "formation_energies": "They are VASP's, all lowered by 0.02 eV, which is our DFT code's difference from it on single points at a charge of −1, each with its own elements. That is because VASP's PAW files here are lighter."}, "values": {"host_band_gap_in_HSE06_eV": 1.48, "stable_charges": [1, 0, -1, -2], "further_charges_may_be_stable": true, "transition_levels": [{"charges": "+1/0", "above_valence_band_eV": 0.26, "below_conduction_band_eV": 1.22}, {"charges": "0/-1", "above_valence_band_eV": 0.68, "below_conduction_band_eV": 0.79}, {"charges": "-1/-2", "above_valence_band_eV": 1.11, "below_conduction_band_eV": 0.37}], "formation_energy_with_fermi_level_at_valence_band_top_eV": {"+2": 2.17, "+1": 2.01, "0": 2.27, "-1": 2.95, "-2": 4.06}, "formation_energy_with_fermi_level_in_mid_gap_eV": 2.21, "growth_for_these_energies": {"favours_the_defect": "most", "chemical_potentials_from_elements_at_0_K_eV": {"Fe": -0.44, "Mo": -1.72}, "in_equilibrium_with": ["solid FeS₂ from the Materials Project"]}, "unpaired_electrons": {"+1": 1, "0": null, "-1": 3, "-2": 4}}, "bader_charges": {"method": "Bader's partition of r²SCAN+rVV10's density in our DFT code, on VASP's structures and spins, in units of e. They are usually much smaller than formal charges.", "by_the_cell's_charge": {"+1": {"guest": 0.83, "atom_that_it_replaces": 1.32, "nearest_neighbours": [{"element": "S", "count": 6, "mean_charge": -0.55, "in_the_perfect_crystal": -0.66}]}, "0": {"guest": 0.88, "atom_that_it_replaces": 1.32, "nearest_neighbours": [{"element": "S", "count": 6, "mean_charge": -0.59, "in_the_perfect_crystal": -0.66}]}, "−1": {"guest": 0.97, "atom_that_it_replaces": 1.32, "nearest_neighbours": [{"element": "S", "count": 6, "mean_charge": -0.66, "in_the_perfect_crystal": -0.66}]}, "−2": {"guest": 1.03, "atom_that_it_replaces": 1.32, "nearest_neighbours": [{"element": "S", "count": 6, "mean_charge": -0.71, "in_the_perfect_crystal": -0.66}]}}}, "second_code": {"method": "Our DFT code repeated the stable states in r²SCAN+rVV10 as single points on VASP's structures and spins, with its own PAW files and its own energies of the elements. It then searched each for a lower electronic state, with the spin free and the atoms held. The structures, the band edges, any change in a larger supercell and any hydrogen-like estimate are taken from the first calculation, so those aren't checked.", "levels_above_valence_band": {"(+1/0)": {"VASP_eV": 0.26, "dft_eV": 0.25, "difference_as_percent_of_the_gap": -0.5}, "(0/−1)": {"VASP_eV": 0.68, "dft_eV": 0.67, "difference_as_percent_of_the_gap": -0.9}, "(−1/−2)": {"VASP_eV": 1.11, "dft_eV": 1.08, "difference_as_percent_of_the_gap": -1.7}}, "formation_energy_from_the_elements_in_mid_gap": {"VASP_eV": 3.5, "dft_eV": 3.48, "difference_as_percent": -0.5}, "search_by_charge": {"+1": "It found no state more than 0.05 eV lower.", "0": "It found no state more than 0.05 eV lower.", "−1": "It found no state more than 0.05 eV lower.", "−2": "It found no state more than 0.05 eV lower."}}}, "HSE06": {"method": {"name": "HSE06 supercell at one k-point, with the atoms relaxed from where r²SCAN+rVV10 left them after a search in PBEsol, and also from where the other hybrid did, and corrected for its size, with r²SCAN+rVV10's changes of energy in a larger supercell of 114 atoms at four k-points", "program": "Our DFT code, after the semilocal runs in VASP 6.6.1, with our own scripts for the search, the relaxations and the size correction", "known_error": "As it's run here, against 45 measured levels of 3d metals on a site (19 in Si or Ge), this method was 0.18 eV off on average, or 16% of the gap (101% at worst), where guessing mid-gap is 24% off. Any that it didn't find in the gap (7) count as at its edge. That missed our pass mark, since it often mistook the change from one guest to another. As it's run here, 30 levels of 3d metals were 0.18 eV from measured ones on average, or 21% of their mean depth. Any that it didn't find in the gap (5) count as at its edge. The tests of the method as it's run here weren't blind: the calculation, and our rules for which values count, were refined after results on those cases had been seen, though nothing was fitted to them."}, "values": {"host_band_gap_eV": 1.35, "stable_charges": null, "transition_levels": [{"charges": "0/-2", "above_valence_band_eV": null, "below_conduction_band_eV": null}]}}, "DD-RSH-CAM": {"method": {"name": "DD-RSH-CAM supercell at one k-point, with the atoms relaxed from where r²SCAN+rVV10 left them after a search in PBEsol, and also from where the other hybrid did, and corrected for its size, with r²SCAN+rVV10's changes of energy in a larger supercell of 114 atoms at four k-points", "program": "Our DFT code, after the semilocal runs in VASP 6.6.1, with our own scripts for the search, the relaxations and the size correction", "known_error": "As it's run here, against 42 measured levels of 3d metals on a site (19 in Si or Ge), this method was 0.23 eV off on average, or 19% of the gap (89% at worst), where guessing mid-gap is 24% off. Any that it didn't find in the gap (7) count as at its edge. That missed our pass mark, since it often mistook the change from one guest to another. It gave no value for 3 more. As it's run here, 27 levels of 3d metals were 0.44 eV from measured ones on average, or 51% of their mean depth. We count that as a miss. Any that it didn't find in the gap (7) count as at its edge. It gave no value for 3 more, which may be the harder ones. The tests of the method as it's run here weren't blind: the calculation, and our rules for which values count, were refined after results on those cases had been seen, though nothing was fitted to them."}, "values": {"host_band_gap_eV": 1.38, "stable_charges": [0, -1, -2], "transition_levels": [{"charges": "0/-1", "above_valence_band_eV": 0.42, "below_conduction_band_eV": 0.95}, {"charges": "-1/-2", "above_valence_band_eV": 0.78, "below_conduction_band_eV": 0.6}], "capture_of_a_carrier": {"check_of_the_relaxation_energy": {"method": "r²SCAN+rVV10 in VASP, on its own structures, corrected for each cell's size", "in_the_first_supercell_at_one_k_point_eV": 0.05, "in_114_atoms_with_four_k_points_eV": 0.09}, "charge_before": -2, "captures": "hole", "zero_phonon_line_eV": 0.78, "relaxation_energy_eV": 0.04, "mean_phonon_energy_meV": null, "huang_rhys_factor": null, "classical_barrier_to_nonradiative_capture_eV": null, "emission_peak_if_radiative_eV": 0.74, "emission_width_at_300_K_eV": 0.11}}}}, "formation_energy_from_the_elements_in_mid_gap": {"about": "The guest comes from its element at 0 K, and any atom that it replaces returns to its own, so no compound limits their chemical potentials. The Fermi level is in the middle of HSE06's gap, and each method has its own lowest charge there. The elements have r²SCAN's structures and magnetic orders in each method, but for weak moments and moves worth under 0.05 eV, and any change that r²SCAN found in a larger supercell is added in each. Unless it's noted otherwise, the r²SCAN and rev-vdW-DF2 values are VASP's, shifted by our DFT code's difference from it on single points in r²SCAN. The HSE06 value comes from the same code and supercells as its levels, with no dispersion forces. The rev-vdW-DF2 value comes from single points in VASP on r²SCAN's structures and spins, at each charge within 0.5 eV of the lowest in r²SCAN. HSE06's and rev-vdW-DF2's formation energies haven't been checked against measurements. The charge in mid-gap is −1 in r²SCAN+rVV10, 0 in rev-vdW-DF2.", "r²SCAN+rVV10": {"program": "VASP, shifted towards our DFT code", "charge": -1, "energy_eV": 3.48}, "HSE06": {"no_value": "It isn't settled in this method."}, "rev-vdW-DF2": {"program": "VASP, shifted towards our DFT code", "charge": 0, "energy_eV": 3.06}, "agreement": {"on_the_sign": "they agree", "spread_eV": 0.42, "spread_as_percent_of_the_mean_size": 13}}, "explaining_quantities": {"about": "These are for the first supercell, and the charges that came out stable, except those whose energy is only an estimate. Each functional relaxes from the last one's structure, and stops once it's predicted to gain under 8 meV more (16 in r²SCAN, after its first step), so distances may be a few hundredths of an Å off its own minimum, or still the last one's. One k-point can split bonds that should be equal, by as much as 6% for a soft centre in a narrow gap, and so a splitting of that size doesn't show a real distortion. A guest's move off its site may be false too. Orbitals are Kohn–Sham ones at the supercell's one k-point, which misses the band edges, and count from that functional's own valence-band top with no correction for the cell's charge, so they aren't transition levels. The nearest atoms needn't all be bonded.", "host_band_edges_on_r²SCAN+rVV10's_structure_with_the_mean_potentials_aligned": {"r²SCAN+rVV10": {"valence_band_top_eV": 0.0, "conduction_band_bottom_eV": 1.02}, "HSE06": {"valence_band_top_eV": -0.29, "conduction_band_bottom_eV": 1.19}}, "host_static_permittivity_in_r²SCAN_principal_values": [5.8, 14.8, 14.8], "r²SCAN+rVV10": {"moments_and_shares": "within VASP's atomic spheres", "nearest_atoms_of_the_replaced_atom_Å": {"S": [2.4, 2.4, 2.4, 2.4, 2.4, 2.41]}, "by_charge": {"+1": {"no_atom_moved_in_this_functional": true, "nearest_atoms_Å": {"S": [2.26, 2.26, 2.29, 2.29, 2.3, 2.3]}, "guest_off_its_site_Å": 0.13, "largest_move_of_a_host_atom_Å": 0.17, "the_cell's_moment_μB": 1, "moment_on_the_guest_μB": 0.95, "highest_filled_orbital": {"eV": -0.37, "percent_on_the_guest": 3}, "lowest_empty_orbital": {"eV": 0.02, "percent_on_the_guest": 17}}, "0": {"is_settled": false, "no_atom_moved_in_this_functional": true, "nearest_atoms_Å": {"S": [2.27, 2.28, 2.28, 2.28, 2.29, 2.29]}, "guest_off_its_site_Å": 0.13, "largest_move_of_a_host_atom_Å": 0.21, "the_cell's_moment_μB": 2, "moment_on_the_guest_μB": 1.45, "highest_filled_orbital": {"eV": 0.06, "percent_on_the_guest": 15}, "lowest_empty_orbital": {"eV": 0.45, "percent_on_the_guest": 19}}, "-1": {"nearest_atoms_Å": {"S": [2.25, 2.27, 2.28, 2.31, 2.39, 2.6]}, "guest_off_its_site_Å": 0.2, "largest_move_of_a_host_atom_Å": 0.14, "the_cell's_moment_μB": 3, "moment_on_the_guest_μB": 2.38, "highest_filled_orbital": {"eV": 0.42, "percent_on_the_guest": 11}, "lowest_empty_orbital": {"eV": 0.81, "percent_on_the_guest": 17}}, "-2": {"no_atom_moved_in_this_functional": true, "nearest_atoms_Å": {"S": [2.25, 2.26, 2.37, 2.37, 2.42, 2.42]}, "guest_off_its_site_Å": 0.07, "largest_move_of_a_host_atom_Å": 0.09, "the_cell's_moment_μB": 4, "moment_on_the_guest_μB": 2.76, "highest_filled_orbital": {"eV": 0.86, "percent_on_the_guest": 9}, "lowest_empty_orbital": {"eV": 1.14, "percent_on_the_guest": 19}}}}, "HSE06": {"moments_and_shares": "Hirshfeld's and Voronoi's, in our DFT code", "nearest_atoms_of_the_replaced_atom_Å": {"S": [2.39, 2.39, 2.39, 2.39, 2.39, 2.39]}, "by_charge": {"0": {"is_settled": false, "nearest_atoms_Å": {"S": [2.41, 2.41, 2.43, 2.43, 2.43, 2.43]}, "guest_off_its_site_Å": 0.01, "largest_move_of_a_host_atom_Å": 0.06, "the_cell's_moment_μB": 2, "moment_on_the_guest_μB": 3.48, "highest_filled_orbital": {"eV": -0.38, "percent_on_the_guest": 3}, "lowest_empty_orbital": {"eV": 0.54, "percent_on_the_guest": 4}}, "-2": {"is_settled": false, "nearest_atoms_Å": {"S": [2.38, 2.38, 2.42, 2.42, 2.44, 2.44]}, "guest_off_its_site_Å": 0.01, "largest_move_of_a_host_atom_Å": 0.06, "the_cell's_moment_μB": 4, "moment_on_the_guest_μB": 3.59, "highest_filled_orbital": {"eV": 0.7, "percent_on_the_guest": 4}, "lowest_empty_orbital": {"eV": 1.47, "percent_on_the_guest": 4}}}}, "DD-RSH-CAM": {"moments_and_shares": "Hirshfeld's and Voronoi's, in our DFT code", "nearest_atoms_of_the_replaced_atom_Å": {"S": [2.39, 2.39, 2.39, 2.39, 2.39, 2.39]}, "by_charge": {"0": {"nearest_atoms_Å": {"S": [2.41, 2.41, 2.43, 2.44, 2.44, 2.44]}, "guest_off_its_site_Å": 0.02, "largest_move_of_a_host_atom_Å": 0.07, "the_cell's_moment_μB": 2, "moment_on_the_guest_μB": 3.86, "highest_filled_orbital": {"eV": -0.37, "percent_on_the_guest": 2}, "lowest_empty_orbital": {"eV": 0.51, "percent_on_the_guest": 3}}, "-1": {"nearest_atoms_Å": {"S": [2.41, 2.42, 2.43, 2.44, 2.44, 2.44]}, "guest_off_its_site_Å": 0.04, "largest_move_of_a_host_atom_Å": 0.09, "the_cell's_moment_μB": 3, "moment_on_the_guest_μB": 3.89, "highest_filled_orbital": {"eV": 0.16, "percent_on_the_guest": 3}, "lowest_empty_orbital": {"eV": 1.0, "percent_on_the_guest": 3}}, "-2": {"nearest_atoms_Å": {"S": [2.39, 2.39, 2.43, 2.43, 2.45, 2.45]}, "guest_off_its_site_Å": 0.01, "largest_move_of_a_host_atom_Å": 0.06, "the_cell's_moment_μB": 4, "moment_on_the_guest_μB": 3.92, "highest_filled_orbital": {"eV": 0.63, "percent_on_the_guest": 3}, "lowest_empty_orbital": {"eV": 1.41, "percent_on_the_guest": 3}}}}}, "structure": {"host": {"relaxed_in": "r²SCAN+rVV10", "relaxed_by": "our DFT code", "cell": {"a": 3.173, "c": 12.436}, "sites": [["Mo", "2c", "1/3", "2/3", 0.25], ["S", "4f", "1/3", "2/3", 0.6249]], "starting_structure": "a measured one from the Crystallography Open Database"}, "defect_in_r²SCAN+rVV10": {"supercell_vectors_Å": [[9.52, 0.0, 0.0], [4.76, 8.244, 0.0], [0.0, 0.0, 12.436]], "the_16_nearest_atoms_from_the_guest_by_charge_Å": {"+1": [["S", 0.0, 1.68, 1.51], ["S", 0.0, 1.68, -1.51], ["S", -1.45, -1.0, 1.46], ["S", -1.45, -1.0, -1.46], ["S", 1.46, -1.01, -1.46], ["S", 1.46, -1.01, 1.46], ["Mo", 1.58, 2.62, 0.0], ["Mo", -1.58, 2.64, 0.0], ["Mo", 3.16, -0.14, 0.0], ["Mo", -3.16, -0.13, 0.0], ["Mo", -1.56, -2.93, 0.0], ["Mo", 1.56, -2.94, 0.0], ["S", -3.16, 1.69, 1.56], ["S", -3.16, 1.69, -1.56], ["S", 3.16, 1.69, 1.56], ["S", 3.16, 1.69, -1.56]], "0, not settled": [["S", 1.42, -0.96, 1.49], ["S", 1.43, -0.96, -1.49], ["S", -0.12, 1.72, 1.49], ["S", -0.12, 1.72, -1.49], ["S", -1.54, -0.89, 1.44], ["S", -1.54, -0.89, -1.44], ["Mo", 3.07, -0.08, 0.0], ["Mo", 1.46, 2.71, 0.0], ["Mo", 1.48, -2.86, 0.0], ["Mo", -1.74, 2.71, 0.0], ["Mo", -3.29, -0.03, 0.0], ["Mo", -1.67, -2.84, 0.0], ["S", 3.04, 1.76, 1.55], ["S", 3.04, 1.76, -1.55], ["S", -0.11, -3.74, 1.56], ["S", -0.11, -3.74, -1.56]], "-1": [["S", -1.56, -0.69, -1.47], ["S", -1.53, -0.67, 1.54], ["S", 1.59, -0.71, -1.47], ["S", 1.57, -0.69, 1.56], ["S", -0.01, 1.94, -1.4], ["S", -0.01, 2.04, 1.62], ["Mo", -1.62, -2.55, 0.05], ["Mo", 1.63, -2.54, 0.05], ["Mo", 3.2, 0.22, 0.06], ["Mo", -3.21, 0.23, 0.06], ["Mo", 1.59, 2.96, 0.08], ["Mo", -1.61, 2.96, 0.08], ["S", 0.01, -3.44, -1.49], ["S", 0.01, -3.42, 1.59], ["S", 3.16, 2.05, -1.49], ["S", -3.17, 2.06, -1.49]], "-2": [["S", -1.48, -0.82, 1.49], ["S", -1.48, -0.82, -1.49], ["S", 1.61, -0.85, 1.51], ["S", 1.61, -0.85, -1.52], ["S", 0.04, 1.88, -1.52], ["S", 0.04, 1.88, 1.52], ["Mo", -1.55, -2.72, 0.0], ["Mo", -3.16, 0.07, 0.0], ["Mo", 1.65, -2.72, 0.0], ["Mo", -1.55, 2.84, 0.0], ["Mo", 3.25, 0.05, 0.0], ["Mo", 1.63, 2.84, 0.0], ["S", 0.05, -3.61, 1.55], ["S", 0.06, -3.61, -1.55], ["S", -3.12, 1.9, 1.55], ["S", -3.12, 1.9, -1.55]]}}}, "notes": {"on all the methods": ["Charges from +2 to −4 were calculated, in a supercell of 54 atoms whose images lie 9.5 Å apart. There, at one mean-value k-point, away from Γ, VASP relaxed 69 defect structures with PBEsol, and then, with r²SCAN+rVV10, the best at each charge that the defect held. A relaxation stops, often at its first step in the second functional, once it is predicted to gain under 4 meV more in the first or 8 meV in the second (16 after its first step), and that gain is counted. One that runs out of steps may have up to 50 meV left. The size correction (after Kumagai and Oba) uses a static permittivity of 5.8 to 14.8 by axis. That correction takes the crystal as uniform, and served for the search's comparisons of sites, structures and spins in PBEsol and r²SCAN+rVV10, and for relaxation energies. For the formation energies and levels it was then replaced, in each functional and supercell, by a like correction for a Gaussian charge in a stack of dielectric slabs, one for each layer, with 0.7 Å of vacuum between them and the same overall permittivities. That includes a dipole across the nearest gap between layers, whose size was matched to the far atoms' potentials. None of the tests against measurements used the slabs. Of the structures in PBEsol, 20 began from random distortions, at charges of +2, +1, 0, −1 and −2. Where PBEsol left other forms near the best there, the lowest few were relaxed in r²SCAN+rVV10 too. Last, two in PBEsol began from the best structure of a nearby charge. That stage, with its finds carried to nearby charges, lowered the first supercell's own state by 0.13 eV at −1.", "Only the nearest neighbours are listed, so longer bonds may be left out.", "Every value leaves out spin–orbit coupling, which in r²SCAN+rVV10 hardly changes the host's gap.", "The host was relaxed with its symmetry kept. On a coarser k-mesh that both codes took, VASP's gap with the supercell's PAW files differs from our DFT code's in HSE06 by +0.013 eV (+0.9%), and in DD-RSH-CAM by +0.011 eV (+0.7%).", "DD-RSH-CAM's share of exact exchange comes from the electronic permittivity in r²SCAN, and wasn't made self-consistent. Fitted to the screening in the random-phase approximation on r²SCAN's bands, its inverse range is 1.39 Å⁻¹.", "The search can still miss a lower structure. In 91 settled defects of a random sample, twelve further random starting structures at each charge that they held lowered the least energy at some Fermi level by over 0.1 eV in 11, in r²SCAN's first supercell. The median of those falls was 0.4 eV (17% of the gap), and the largest 1.9 eV. Counting unstable charges too, 27 of 424 states fell by over 0.1 eV. This record's values include no such further random structures.", "At a charge of −1, the stage with random starts replaced the search's earlier state, for a gain of under 0.5 eV. That earlier state didn't go on to any larger supercell or hybrid, where it could be the lower. ", "To scale any error here, 0.1 eV is 6.8% of this crystal's gap in HSE06. The tests and other runs of ours that the methods' notes cite mostly used earlier builds of the programs."], "on r²SCAN+rVV10": ["Aligned by the mean electrostatic potential, HSE06's valence-band top lies 0.29 eV below r²SCAN+rVV10's, and its conduction-band bottom 0.17 eV above r²SCAN+rVV10's, whose gap is 1.02 eV with the supercell's settings. Unless it is said below, a deep level stays put while those edges move, so its depth changes by that edge's shift.", "With r²SCAN+rVV10, VASP also relaxed the states that are stable or nearly so in a larger supercell, of 114 atoms whose images lie 13.8 Å apart, and corrected them likewise. That changed their energies by +0.04 eV at +2, +0.12 eV at +1, +0.08 eV at 0, +0.12 eV at −1 and +0.08 eV at −2. In that cell they and the perfect crystal were last relaxed with four k-points in place of one, which by itself changed their energies by up to 0.02 eV. The results include those changes, while the structures and the relaxation that follows a capture are the first cell's. Any other charge takes the change of the nearest one that was repeated. Counting from the valence-band top, the first cell alone gave (+1/0) at 0.30 eV; (0/−1) at 0.64 eV; (−1/−2) at 1.14 eV. A still larger cell might move the formation energy by up to as much again, either way.", "At a charge of −2, with four unpaired electrons and 70% of the atoms' spin on one Fe, it has 6 S at 2.25 to 2.42 Å, where Mo had 6 S at 2.40 Å. At a charge of −1, with three unpaired electrons and 67% of the atoms' spin on one Fe, it has 6 S at 2.25 to 2.60 Å, where Mo had 6 S at 2.40 Å. At a charge of 0, with two unpaired electrons and 54% of the atoms' spin on one Fe, it has 6 S at 2.28 Å, where Mo had 6 S at 2.40 Å. At a charge of +1, with one unpaired electron and 49% of the atoms' spin on one Fe, it has 6 S at 2.26 to 2.30 Å, where Mo had 6 S at 2.40 Å.", "At a charge of 0 the defect can capture an electron from the conduction-band bottom, which frees 0.79 eV. The atoms then move, by 2.9 amu^½ Å in mass-weighted distance, and give 0.24 eV to phonons, so the emission peaks at 0.55 eV. By the forces that set off that motion, the phonons' mean energy is 18 meV, and so the Huang–Rhys factor is 13. That makes the band 0.16 eV wide at half its height in the cold, and 0.27 eV at 300 K. The two states' parabolas cross 0.32 eV up, which is the classical barrier to capture without light. Any error in HSE06's gap passes into these energies. Stiff modes rule the phonons' mean energy, so the Huang–Rhys factor is a lower bound. This isn't the light of a transition within Fe's own d or f shells, which wasn't calculated. In our tests of an earlier version of this method in GaN, emission peaks were 0.15 to 0.9 eV too low, or 4 to 26% of its gap. This capture's relaxation rests on one k-point in the first supercell, and has no usable check on more. ", "Each layer's mean position in its plane was held, since in a supercell one defect can make whole layers slide, as it couldn't in a large crystal. Where Fe has a partly filled d or f shell, its levels are less sure, since r²SCAN misplaces such a shell. The spin isn't settled, since in the first supercell, with no unpaired electrons the charge of 0 lies only about 0.08 eV higher than with two. At a charge of +2 a state with two unpaired electrons lay lowest in PBEsol, but had some of its charge in a band. So the one that was kept, with no unpaired electrons, may be an excited state, and that charge more stable than it seems.", "At a charge of +2, where it isn't stable, the last carriers may be the band's own, which only so small a cell holds near the defect. The level (+1/0) lies inside r²SCAN's own valence band, and would leave the gap if it moved with that edge to HSE06's.", "The chemical potentials rest on energies at 0 K in r²SCAN+rVV10, by our DFT code, of the elements, the host and any competing phases, each relaxed within its symmetry and searched for lower magnetic states in small cells. Those phases were picked from lists of known and predicted crystals by earlier calculations and learned potentials' estimates, so one may have been missed. Unmeasured cells that seem to be only the host with a little of the guest weren't counted.", "The formation energy depends only on the difference between the two chemical potentials, and other pairs may give the same."], "on HSE06": ["Our DFT code then relaxed the perfect cell and eight of the defect's structures in HSE06, on the same lattice but without dispersion forces. The perfect cell's atoms moved by up to 0.02 Å, which gained 0.14 eV, and the defect's structures were given the same moves beforehand. The valence-band top and the gap of 1.35 eV are HSE06's by our DFT code for the crystal's own cell, whose atoms were relaxed likewise, but on a k-mesh and with its symmetry kept. That narrowed the gap by 0.13 eV.", "At a charge of −1 the relaxation missed a lower structure, that of the next charge, so its levels aren't settled.", "At each structure's end our DFT code searched for a lower electronic state, with the net spin free. The atoms were held in that search, so it can miss a state that is lower only once they have moved. At a charge of +2 it found a state 0.26 eV lower, with a net moment of 0.0 μB, which isn't counted, since a carrier is in a band or a wide orbital there, which gains too much by exchange with itself in so small a cell. At a charge of −2 the state that counts is that search's, with four unpaired electrons, and lies 0.31 eV below the state with four unpaired electrons from which the search began, which is part of its gain on relaxing.", "At a charge of 0 the defect was also relaxed from the structure and spin that it has in DD-RSH-CAM, which gave the state that counts, whose gain on relaxing is from there.", "With r²SCAN+rVV10, VASP also relaxed the states that are stable or nearly so in a larger supercell, of 114 atoms whose images lie 13.8 Å apart, and corrected them likewise. That changed their energies by +0.04 eV at +2, +0.12 eV at +1, +0.08 eV at 0, +0.12 eV at −1 and +0.08 eV at −2. In that cell they and the perfect crystal were last relaxed with four k-points in place of one, which by itself changed their energies by up to 0.02 eV. HSE06 wasn't run in that cell, and its energies at those charges are given the same changes. Any other charge takes the change of the nearest one that was repeated.", "As the Fermi level rises through the gap, the defect's charge seems to go from 0 to −2. (0/−2) isn't settled, and came out 0.63 eV above the valence-band top and 0.72 eV below the conduction-band bottom. It takes more than one electron at once, but there the charge −1 lies 0.01 eV higher, so near that a negative U isn't shown. No positive state was found to be stable in the gap (though the crossing (+1/0) lies only 0.34 eV inside the valence band).", "Counting from the valence-band top, the study from r²SCAN+rVV10's energies, in HSE06's gap of 1.48 eV on r²SCAN's structure, has (+1/0) at 0.26 eV; (0/−1) at 0.68 eV; (−1/−2) at 1.11 eV.", "At a charge of −2, with four unpaired electrons and 68% of the atoms' spin on one Fe, it has 6 S at 2.38 to 2.44 Å, where Mo had 6 S at 2.39 Å. At a charge of 0, with two unpaired electrons and 59% of the atoms' spin on one Fe, it has 6 S at 2.42 Å, where Mo had 6 S at 2.39 Å.", "The defect's own relaxation in HSE06 gained 0.01 eV at +2, 0.06 eV at +1, 0.01 eV at 0, 0.09 eV at −1 and 0.33 eV at −2.", "The following capture's numbers are only for information, and aren't settled, since one of its two states isn't counted as stable. At a charge of 0 the defect can capture an electron from the conduction-band bottom, which frees 0.71 eV. Its luminescence isn't settled, since with the atoms held the charge of −1 came out below its relaxed state, so these numbers are only for information. The relaxation is −0.17 eV within the cell, and −0.17 eV with the correction for its size, which would put the emission's peak at 0.88 eV. This capture is at the level (0/−1), 0.64 eV above the valence-band top and 0.71 eV below the conduction-band bottom. That isn't among the levels above, since the state at a charge of −1 misses being stable by 0.01 eV where it comes nearest. In that state, with three unpaired electrons and 68% of the atoms' spin on one Fe, it has 6 S at 2.28 to 2.50 Å, where Mo had 6 S at 2.39 Å.", "Each layer's mean position in its plane was held, since in a supercell one defect can make whole layers slide, as it couldn't in a large crystal. Where Fe has a partly filled d or f shell, its levels are less sure, since its starting structures and spins come from semilocal functionals, and a hybrid too can misplace such a shell."], "on DD-RSH-CAM": ["Our DFT code then relaxed the perfect cell and nine of the defect's structures in DD-RSH-CAM, on the same lattice but without dispersion forces. The perfect cell's atoms moved by up to 0.02 Å, which gained 0.14 eV, and the defect's structures were given the same moves beforehand. The valence-band top and the gap of 1.38 eV are DD-RSH-CAM's by our DFT code for the crystal's own cell, whose atoms were relaxed likewise, but on a k-mesh and with its symmetry kept. That narrowed the gap by 0.11 eV. DD-RSH-CAM's share of exact exchange falls from 100% at short range to 8% at long range, which is the inverse of the crystal's electronic permittivity, and is half way between at 0.3 Å. Where a band edge is made of d levels whose shell isn't full, DD-RSH-CAM's gap can be far too wide: by 1 to 3 eV in the monoxides from MnO to NiO (Liu et al., 2020, J. Phys.: Condens. Matter 32, 015502). In our tests it is 0.7 eV too wide in TiO₂, whose shell is empty, and in LiCoO₂, whose cobalt has no moment, it is 6.5 eV where HSE06 gives 4.2.", "At each structure's end our DFT code searched for a lower electronic state, with the net spin free. The atoms were held in that search, so it can miss a state that is lower only once they have moved. At a charge of +2 it found a state 2.08 eV lower, with a net moment of 2.0 μB, which isn't counted, since a carrier is in a band or a wide orbital there, which gains too much by exchange with itself in so small a cell.", "At a charge of +1 the defect was also relaxed from the structure and spin that it has in HSE06, which gave no clearly lower state that it holds tightly. At a charge of 0 the defect was also relaxed from the structure and spin that it has in HSE06, which gave no clearly lower state that it holds tightly.", "With r²SCAN+rVV10, VASP also relaxed the states that are stable or nearly so in a larger supercell, of 114 atoms whose images lie 13.8 Å apart, and corrected them likewise. That changed their energies by +0.04 eV at +2, +0.12 eV at +1, +0.08 eV at 0, +0.12 eV at −1 and +0.08 eV at −2. In that cell they and the perfect crystal were last relaxed with four k-points in place of one, which by itself changed their energies by up to 0.02 eV. DD-RSH-CAM wasn't run in that cell, and its energies at those charges are given the same changes. Any other charge takes the change of the nearest one that was repeated.", "As the Fermi level rises through the gap, the defect's charge goes from 0 to −1, then −2. (0/−1) lies 0.42 eV above the valence-band top and 0.95 eV below the conduction-band bottom. (−1/−2) lies 0.78 eV above the valence-band top and 0.60 eV below the conduction-band bottom. No positive state was found to be stable in the gap.", "Counting from the valence-band top, the study from r²SCAN+rVV10's energies, in HSE06's gap of 1.5 eV, has (+1/0) at 0.26 eV; (0/−1) at 0.68 eV; (−1/−2) at 1.11 eV. That puts (+1/0) 1.22 eV, (0/−1) 0.79 eV and (−1/−2) 0.37 eV below HSE06's conduction-band bottom.", "At a charge of −2, with four unpaired electrons and 71% of the atoms' spin on one Fe, it has 6 S at 2.39 to 2.45 Å, where Mo had 6 S at 2.39 Å. At a charge of −1, with three unpaired electrons and 67% of the atoms' spin on one Fe, it has 6 S at 2.41 to 2.44 Å, where Mo had 6 S at 2.39 Å. At a charge of 0, with two unpaired electrons and 59% of the atoms' spin on one Fe, it has 6 S at 2.41 to 2.44 Å, where Mo had 6 S at 2.39 Å.", "In DD-RSH-CAM some of the charge is in a band at a charge of +1, so that state is left out.", "The defect's own relaxation in DD-RSH-CAM gained 0.03 eV at +2, 1.14 eV at 0, 0.63 eV at −1 and 0.40 eV at −2.", "At a charge of −2 the defect can capture a hole from the valence-band top, which frees 0.78 eV. The atoms then move, by 1.2 amu^½ Å in mass-weighted distance, and give 0.04 eV to phonons, so the emission peaks at 0.74 eV. They relax too little within the cell for the phonons' energy to be told from noise, but by a classical estimate the band is 0.11 eV wide at half its height at 300 K. As it came, that energy is 34 meV, for a Huang–Rhys factor of 1.3, which is only for information. The two states' parabolas cross 3.1 eV up, which is the classical barrier to capture without light. Any error in DD-RSH-CAM's gap passes into these energies. This isn't the light of a transition within Fe's own d or f shells, which wasn't calculated. With so little relaxation the barrier can't be told from noise either. This hybrid's light, as it's calculated here, wasn't checked against measurement.", "Each layer's mean position in its plane was held, since in a supercell one defect can make whole layers slide, as it couldn't in a large crystal. Where Fe has a partly filled d or f shell, its levels are less sure, since its starting structures and spins come from semilocal functionals, and a hybrid too can misplace such a shell."]}, "run_times": ["HSE06 single point, with a search for lower states, in our DFT code (54 atoms): 13 s on one H200.", "HSE06 relaxation, with a search for lower states, in our DFT code (54 atoms): 15 s on one H200.", "HSE06 band edges of the host in our DFT code, 2 runs (6 atoms): 7 to 14 s each on 16 vCPUs (AMD EPYC, Intel Xeon).", "HSE06 relaxation of the host's own cell in our DFT code (6 atoms): 13 s on 8 vCPUs (AMD EPYC).", "HSE06 relaxation, with a search for lower states, in our DFT code, 8 runs (54 atoms): 815 to 2,530 s each on 8 vCPUs (Intel Xeon).", "DD-RSH-CAM single point, with a search for lower states, in our DFT code (54 atoms): 23 s on one H200.", "DD-RSH-CAM relaxation, with a search for lower states, in our DFT code (54 atoms): 13 s on one H200.", "DD-RSH-CAM band edges of the host in our DFT code, 2 runs (6 atoms): 8 to 22 s each on 16 vCPUs (AMD EPYC, Intel Xeon).", "DD-RSH-CAM relaxation of the host's own cell in our DFT code (6 atoms): 11 s on 8 vCPUs (AMD EPYC).", "DD-RSH-CAM relaxation, with a search for lower states, in our DFT code, 9 runs (54 atoms): 1,213 to 3,034 s each on 8 vCPUs (Intel Xeon).", "HSE06 single point, with a search for lower states, in our DFT code (54 atoms): 37 s on one H100.", "DD-RSH-CAM single point, with a search for lower states, in our DFT code (54 atoms): 29 s on one H100.", "HSE06 single point of a reference in our DFT code, 2 runs (1 atoms): 22 to 43 s each on 8 vCPUs (AMD EPYC).", "r²SCAN+rVV10 single point, with a search for lower states, in our DFT code, 5 runs (54 atoms): 66 to 196 s each on 8 vCPUs (AMD EPYC, Intel Xeon).", "r²SCAN+rVV10 single point of a reference in our DFT code, 2 runs (1 atoms): 4 to 8 s each on 8 vCPUs (AMD EPYC)."]}